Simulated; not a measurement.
{"formula": "PuRh2Si2", "space_group": "I4/mmm", "property": "relaxed structure and formation energy", "method": {"name": "r²SCAN", "program": "dft", "known_error": "On compounds of Pa to Cm in our tests, with or without rVV10, it missed over 50 measured formation enthalpies by 0.07 to 0.08 eV per atom and 147 volumes by 2.2% on average."}, "notes": ["A learned potential took the relaxation's first steps, and DFT finished it. No distortion of lower symmetry was looked for, except any that an order of spins or orbitals brings, so the crystal may be unstable against one.", "The values with spin–orbit coupling rest on a further run, with no atom moved and the spins started along c. All the others leave it out. With Pa to Cm we haven't tested the coupling's effect on the formation energy, which can differ much between functionals.", "The hull is built from a list of measured and predicted phases of these elements, in the same method. Most of those were relaxed by a learned potential and then loosely by DFT, which in a few left the potential's cell as it was.", "In our tests the cohesive energies of 22 transition metals missed by 0.4 eV per atom on average, and a compound carries its elements' errors in proportion.", "In our tests the cohesive energies of Th to Cm missed by up to 1 eV per atom.", "The density takes Pu's mass number as 244.", "The states at the Fermi level are averaged over about 0.1 eV.", "A partly filled 5f shell has several states in r²SCAN, and a calculation can end in one that is up to 0.1 eV per atom above the lowest, with another gap and another ranking of the magnetic orders. In our tests, r²SCAN's volumes for metals with moments on plutonium ran from 6% too small to 10% too large.", "The moments on plutonium are the spins alone, without the orbital moment, which opposes the spin and is usually as large or larger. The real moments on plutonium, and their order, may be quite different, and in many such metals they vanish. With five 5f electrons plutonium's real moment is about 1 μB at most, and with six it is zero, so a larger spin here doesn't mean a larger real moment.", "Plutonium has no stable isotope, so this crystal is radioactive.", "DFT can miss strong correlation in the 5f bands of plutonium, so the real states at the Fermi level may be quite different.", "r²SCAN can give a metal moments that are too large, or that the real one lacks, and can choose the wrong order."], "values": {"formation_energy_eV_per_atom": -1.05, "energy_above_hull_meV_per_atom": 0, "cohesive_energy_eV_per_atom": 5.74, "band_gap_eV": 0.0, "states_at_fermi_level_per_eV_per_atom": 0.52, "unenhanced_sommerfeld_coefficient_mJ_per_K2_per_mol_of_atoms": 1.22, "density_g_per_cm3": 10.14, "volume_Å3_per_atom": 16.58, "magnetic_order": "antiferromagnetic", "kind_of_order_is_decided_in_this_method": true, "net_moment_μB_per_formula_unit": 0.0, "formation_energy_with_spin_orbit_eV_per_atom": -1.046, "band_gap_with_spin_orbit_eV": 0.0, "states_at_fermi_level_with_spin_orbit_per_eV_per_atom": 0.53, "dimensions_of_bonding": 3, "is_polar": false, "nearest_neighbours_Å": {"Rh–Si": 2.39, "Pu–Si": 3.12}, "neighbours": {"Pu": "8 Si at 3.12 Å and 8 Rh at 3.24 Å", "Rh": "4 Si at 2.39 Å, 4 Rh at 2.86 Å and 4 Pu at 3.24 Å", "Si": "4 Rh at 2.39 Å, 1 Si at 2.51 Å and 4 Pu at 3.12 Å"}, "lowest_mixture_of_other_formulas": [{"formula": "PuRh3Si2", "space_group": "Imma", "share_of_atoms": 0.6, "formation_energy_eV_per_atom": -1.023, "structure_is_by_analogy": true}, {"formula": "PuRhSi2", "space_group": "Pnma", "share_of_atoms": 0.4, "formation_energy_eV_per_atom": -0.898, "structure_is_from": "OQMD"}], "energy_above_that_mixture_meV_per_atom": -77}, "structure": {"cell": {"a": 4.041, "c": 10.152}, "sites": [["Pu", "2a", 0, 0, 0], ["Rh", "4d", 0, 0.5, 0.25], ["Si", "4e", 0, 0, 0.3762]], "relaxed_in": "r²SCAN", "before_relaxation": {"source": "a calculated one from the Materials Project", "space_group": "I4/mmm", "cell": {"a": 4.046, "c": 10.091}, "sites": [["Pu", "2a", 0, 0, 0], ["Rh", "4d", 0, 0.5, 0.25], ["Si", "4e", 0, 0, 0.3771]]}}, "notes_on_the_results": {"notes": ["The formation energy is relative to distorted δ-Pu (not its usual form, antiferromagnetic in r²SCAN, unlike the real metal), fcc Rh and diamond Si.", "Learned potentials relaxed some other structures of this formula and put them higher, and DFT didn't calculate them. The nearest is in space group P4/nmm, and is estimated to lie about 80 meV per atom higher.", "The relaxed crystal is itself among the listed phases, one from the Materials Project, and the Materials Project or the COD lists a sample in its space group."]}, "run_times": {"relaxation_and_ground_state": ["r²SCAN single point, 6 runs (spin-polarised): from 12 s (5 atoms, 128 k-points) to 35 s (10 atoms, 256 k-points, light settings) on 4 vCPUs (AMD EPYC), summing to 2.2 min.", "r²SCAN single point, 2 runs (10 atoms, spin-polarised): 23 s (288 k-points, light settings) and 31 s (576 k-points) on 16 vCPUs (AMD EPYC).", "r²SCAN relaxation (5 atoms, 512 k-points, spin-polarised, 7 steps): 75 s on 4 vCPUs (AMD EPYC).", "r²SCAN relaxation (10 atoms, 256 k-points, spin-polarised, 5 steps): 46 s on 16 vCPUs (AMD EPYC).", "r²SCAN single point with band energies (10 atoms, 576 k-points, bands at 148 k-points, spin-polarised): 34 s on 16 vCPUs (AMD EPYC).", "r²SCAN single point with density of states (10 atoms, 147 k-points, 1,176-point k-mesh for the density of states, spin-polarised): 13 s on 16 vCPUs (AMD EPYC).", "r²SCAN+SOC single point with density of states (10 atoms, 147 k-points, 1,176-point k-mesh for the density of states): 91 s on 16 vCPUs (AMD EPYC).", "Together these used 77 vCPU-minutes."]}}